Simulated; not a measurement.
{"formula": "TiRh", "space_group": "Cmmm", "property": "electric field gradients and quadrupole couplings", "method": {"name": "r²SCAN", "program": "dft", "known_error": "In our tests on 74 crystals, 83 quadrupole couplings of various elements lay typically 10% from the measured ones, and within 25% four times in five, though small ones can be far off."}, "notes": ["The gradients are for atoms at rest. Vzz is the tensor's principal value of largest size. A coupling is the size of eQVzz/h, for the isotope's tabulated quadrupole moment Q (Stone, IAEA, INDC(NDS)-0833, 2021)."], "caution": "Some of these results are doubtful; see the notes after them.", "structure": {"cell": {"a": 5.961, "b": 6.747, "c": 2.926}, "sites": [["Ti", "4g", 0.2332, 0, 0], ["Rh", "4j", 0, 0.2751, 0.5]], "relaxed_in": "r²SCAN", "starting_structure": "a calculated one from the Open Quantum Materials Database"}, "values": {"sites": {"Ti": {"Vzz_1e21_V_per_m2": -0.97, "asymmetry": 0.22, "Vzz_axis": "along b", "isotope": "49Ti", "quadrupole_coupling_size_MHz": 5.77, "highest_NQR_line_MHz": 1.23}, "Rh": {"Vzz_1e21_V_per_m2": 2.09, "asymmetry": 0.96}}}, "ground_state": {"method": "r²SCAN", "program": "dft", "energy_above_hull_meV_per_atom": 6, "magnetic_order": "none"}, "notes_on_the_results": {"notes": ["At Rh, a coarser mesh of k-points may change the gradient by up to a quarter, or by 0.04 × 10²¹ V/m² where it is small.", "Where the asymmetry is near 1, Vzz's sign and axis say little.", "The remaining notes are on the crystal's structure and ground state.", "The crystal lies 6 meV per atom above another structure of this formula, one built by analogy with a form of ZrRh, in space group Cmcm."]}, "run_times": {"this_property": ["r²SCAN single point with electric field gradients, 2 runs (4 atoms): 11 s (6,804 k-points) and 23 s (17,328 k-points) on 16 vCPUs (AMD EPYC)."]}}